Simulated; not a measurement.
{"formula": "La2SiO5", "space_group": "C2/c", "property": "Seebeck coefficient against doping and temperature", "of": {"carriers": "holes"}, "method": {"name": "Boltzmann equation at a constant relaxation time, on r²SCAN's bands with spin–orbit coupling", "program": "The DFT code and BoltzTraP2 26.3.1", "known_error": "In our only tests with gaps over 1 eV in r²SCAN, on three oxides and TiCoSb, whose gaps reach 2.2 eV, it fell short of all 14 measured coefficients, typically by a third. Our checks add no k-points between the lines that a note describes, so a value can occasionally be off by several times what they show, above all where many bands cross near an edge, as in a supercell."}, "notes": ["Each mass is that of one parabolic band with as many holes and the same conductivity or Seebeck coefficient.", "The values without an axis are for grains of all orientations side by side. In so low a symmetry the axes are the conductivity's principal ones, which are found anew at each doping and temperature.", "While one sign of carrier conducts, the coefficient depends on how the relaxation time changes with energy, and not on its length. The second set of values has scattering in proportion to the density of states, which in doped crystals missed measurements by more, nearly always falling short, and sometimes had the wrong sign.", "Doping only moves the Fermi level in the static crystal's bands, which is crude at 10²¹ per cm³. Phonon drag and polarons are left out, and whether the crystal can be so doped or so heated isn't calculated.", "The remaining notes are on the crystal's structure and ground state.", "The gap in r²SCAN is typically 20 to 30% too narrow, by our tests."], "caution": "Some of these results are doubtful; see the notes after them.", "values": {"net_doping_per_cm3": [1e+18, 1e+19, 1e+20, 1e+21], "seebeck_coefficient_microvolt_per_K": {"300 K": [710, 512, 316, 135], "600 K": [798, 599, 401, 207], "900 K": [845, 646, 448, 252]}, "seebeck_coefficient_with_scattering_by_density_of_states_microvolt_per_K": {"300 K": [635, 437, 240, 62], "600 K": [740, 541, 344, 153], "900 K": [798, 600, 402, 208]}, "seebeck_coefficient_by_axis_microvolt_per_K": {"best conducting": {"300 K": [704, 506, 310, 126], "600 K": [780, 582, 384, 188], "900 K": [825, 626, 428, 231]}, "second": {"300 K": [719, 521, 339, 163], "600 K": [843, 645, 447, 256], "900 K": [885, 687, 489, 292]}, "third": {"300 K": [732, 534, 325, 147], "600 K": [807, 609, 411, 217], "900 K": [854, 655, 457, 261]}}, "conductivity_over_relaxation_time_1e18_per_ohm_m_s": {"300 K": [0.0044, 0.044, 0.42, 3.2], "600 K": [0.0022, 0.021, 0.21, 1.9], "900 K": [0.0015, 0.015, 0.14, 1.3]}, "conductivity_over_relaxation_time_by_axis_1e18_per_ohm_m_s": {"best conducting": {"300 K": [0.0091, 0.091, 0.88, 6.6], "600 K": [0.0041, 0.041, 0.4, 3.5], "900 K": [0.0025, 0.025, 0.25, 2.3]}, "second": {"300 K": [0.002, 0.02, 0.19, 1.6], "600 K": [0.0013, 0.013, 0.13, 1.2], "900 K": [0.0011, 0.011, 0.11, 1.1]}, "third": {"300 K": [0.002, 0.02, 0.19, 1.5], "600 K": [0.0011, 0.011, 0.1, 0.94], "900 K": [0.00075, 0.0075, 0.074, 0.7]}}, "fermi_level_below_the_valence_band_top_eV": {"300 K": [-0.16, -0.1, -0.04, 0.03], "600 K": [-0.38, -0.27, -0.15, -0.02], "900 K": [-0.63, -0.45, -0.27, -0.09]}, "conductivity_mass_in_electron_masses": {"300 K": [6.4, 6.5, 6.7, 8.7], "600 K": [13, 13, 13, 15], "900 K": [19, 19, 20, 21]}, "seebeck_mass_in_electron_masses": {"300 K": [5.4, 5.4, 5.4, 5.3], "600 K": [5.3, 5.3, 5.3, 5.1], "900 K": [5.1, 5.1, 5.1, 5.0]}, "highest_power_factor_over_relaxation_time_1e10_W_per_m_K2_s": {"300 K": 6.5, "600 K": 8.0, "900 K": 8.5}, "doping_at_that_power_factor_per_cm3": {"300 K": 5e+20, "600 K": 1e+21, "900 K": 1e+21}, "seebeck_coefficient_at_that_power_factor_microvolt_per_K": {"300 K": 181, "600 K": 207, "900 K": 252}, "gap_of_these_bands_eV": 5.13}, "structure": {"cell": {"a": 14.846, "b": 7.052, "c": 11.072, "beta": 121.6}, "sites": [["La", "8f", 0.0369, 0.2495, 0.4628], ["La", "8f", 0.1461, 0.1235, 0.8313], ["Si", "8f", 0.1787, 0.4153, 0.3126], ["O", "8f", 0.0167, 0.0891, 0.8947], ["O", "8f", 0.0964, 0.5143, 0.1589], ["O", "8f", 0.118, 0.2203, 0.3124], ["O", "8f", 0.1913, 0.4448, 0.9386], ["O", "8f", 0.2067, 0.13, 0.6649]], "relaxed_in": "r²SCAN", "starting_structure": "a calculated one from the Alexandria database"}, "ground_state": {"method": "r²SCAN", "program": "dft", "energy_above_hull_meV_per_atom": 23, "magnetic_order": "none"}, "notes_on_the_results": {"notes": ["The holes are so heavy that they may hop rather than move in bands, which the calculation assumes.", "The bands have a gap of 5.13 eV, against a gap of 5.13 eV without spin–orbit coupling. r²SCAN puts empty f bands too low and filled ones too high, so these results would be unreliable if the narrow f bands of La lay near a band edge, which this calculation doesn't tell.", "Within 0.3 eV of their top, the valence bands have maxima at Γ (one valley), at Γ (one valley, 0.05 eV lower), at Γ (one valley, 0.13 eV lower), at the zone-boundary point k = (0, 0, 0.5) (one valley, 0.16 eV lower) and further off at other points. Here k is in the reciprocal axes of the conventional cell. Valleys with a barrier of under 15 meV between them count as one. Where two bands cross, the interpolation can make the crossing look like a valley.", "The sums count the calculated bands' states within 1.2 eV of the band edges, with BoltzTraP2's limit on the Fermi function's argument (fd._FD_XMAX) set to 60. For the second set, our script finds the mean squared velocity at each energy in bins of 0.005 meV, on up to eight randomly shifted k-meshes.", "BoltzTraP2 interpolated the bands from 689 k-points that symmetry leaves distinct, and misses further points near the edges by about 1 meV. The crystal's lattice planes lie up to 9.4 Å apart, so each k-point near a band edge was put on a line of 16 across the zone, at right angles to those planes. As a check, the sums were repeated with lines of half as many, and with a Fourier series that is smoother from one line to the next, each time with other random shifts. That changes the given tables of Seebeck coefficients and conductivities by 3% or less, with a coefficient's size taken as at least 86 μV/K and at most 500.", "The highest power factor is sought among the dopings of 10¹⁷ to 10²¹ per cm³ that give the coefficient the carriers' own sign, and leave the Fermi level within 0.5 eV of the gap. At 600 and 900 K it is still rising at one of those limits.", "The remaining notes are on the crystal's structure and ground state.", "The crystal lies 23 meV per atom above another structure of this formula, one from the Materials Project in space group P2_1/c."]}, "run_times": {"this_property": ["r²SCAN+SOC single point with band energies, 7 runs (32 atoms, 24 k-points): from 61 s (bands at 31 k-points) to 7.6 min (bands at 127 k-points) on 16 vCPUs, summing to 26 min.", "BoltzTraP2, band interpolation and Boltzmann transport, 3 runs (32 atoms, 55 bands): from 45 s (349 irreducible k-points) to 61 s (689 irreducible k-points) on 4 vCPUs (AMD EPYC), summing to 2.7 min.", "BoltzTraP2, band interpolation and search for valleys (32 atoms, 55 bands, 57 irreducible k-points): 2 s on 4 vCPUs (AMD EPYC).", "Together these used 7.0 vCPU-hours."]}}